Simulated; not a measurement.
{"formula": "CoNi6Rh2", "space_group": "C2/m", "property": "orbital make-up of the electronic states", "method": {"name": "r²SCAN, with Löwdin's projections of the states", "program": "our DFT code", "known_error": "In our tests on 61 crystals, our DFT code and VASP agreed within 0.05 eV on a centre and 1 point on a share nine times in ten, but another choice of orbitals often changes a share by 10 to 60% of itself, and typically moves a centre by 0.1 eV, or by 0.3 for an early metal's d and 0.7 for a metal's p."}, "notes": ["Our DFT code projects the states on free atoms' orbitals, made orthogonal by Löwdin's method, and our own script averages over energy, so counts and shares are approximate.", "A shell's centre is the mean energy of the middle 80% of its filled states, over all its element's atoms, and its marks are the means around their 10% and 90% points. Its count includes its share of the bonds, so a formally empty shell has one too.", "Energies are from the Fermi level, and states are counted down to −12 eV. A shell may have gaps between its marks, so its centre is a mean and needn't be a level. Weight in a distant band can pull a mark far out, and the centre too.", "Densities of states are of both spins, and are converged to about 5%, except beside narrow peaks and in dips. Those at the Fermi level are averaged over about 0.1 eV, so beside a steep edge they take in its tail.", "The rest of the states lies in shells that aren't named, such as most elements' outer s, or in no orbital, as between the atoms. Most metals' empty p shells aren't projected on, so their neighbours' counts and shares take in part of that weight.", "The remaining notes are on the crystal's structure and ground state.", "r²SCAN puts the magnetic metals Cr, Fe and Co too low in energy beside many of their compounds, so one that has been made can seem unstable, most of all where that element is among its competing phases.", "r²SCAN can give a metal moments that are too large, or that the real one lacks, and can choose the wrong order."], "values": {"filled_shells": {"Co 3d": {"electrons_per_atom": 7.7, "centre_eV": -2.97, "lower_mark_eV": -4.9, "upper_mark_eV": -0.8}, "Ni 3d": {"electrons_per_atom": 8.8, "centre_eV": -2.3, "lower_mark_eV": -4.4, "upper_mark_eV": -0.7}, "Rh 4d": {"electrons_per_atom": 8.3, "centre_eV": -3.13, "lower_mark_eV": -5.4, "upper_mark_eV": -0.6}}, "states_at_the_fermi_level_per_eV_per_atom": 1.06, "mean_states_per_eV_per_atom_in_ranges_from_the_fermi_level": {"−1.5 to 0 eV": 1.65, "−0.3 to 0 eV": 1.11, "0 to 0.3 eV": 1.03, "0 to 1.5 eV": 0.81}, "shares_at_the_fermi_level_percent": {"Ni 3d": 62, "Rh 4d": 21, "Co 3d": 10, "the rest": 7}, "states_at_the_fermi_level_per_eV_per_atom_of_its_element": {"Co 3d": 1.0, "Ni 3d": 0.99, "Rh 4d": 1.0}}, "structure": {"cell": {"a": 8.084, "b": 3.557, "c": 7.587, "beta": 109.65}, "sites": [["Co", "2a", 0, 0, 0], ["Ni", "4i", 0.0049, 0, 0.6801], ["Ni", "4i", 0.3298, 0, 0.1057], ["Ni", "4i", 0.3418, 0, 0.7887], ["Rh", "4i", 0.3331, 0, 0.4391]], "relaxed_in": "r²SCAN", "starting_structure": "a calculated one from the Alexandria database"}, "ground_state": {"method": "r²SCAN", "program": "our DFT code", "energy_above_hull_meV_per_atom": 24, "magnetic_order": "ferromagnetic"}, "notes_on_the_results": {"notes": ["Within 1.5 eV of the Fermi level the density of states, per eV and atom and averaged over about 0.1 eV, is highest (2.51) at −1.40 eV. Within 1.5 eV of the Fermi level it is lowest (0.30) at the upper end of that range."]}, "run_times": {"this_property": ["Our DFT code, r²SCAN single point with density of states (9 atoms, 11×11×11 k-mesh, 21×21×21 k-mesh for the density of states, spin-polarised): 5.2 min on 16 vCPUs (AMD EPYC)."]}}